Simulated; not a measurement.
{"material": "amorphous Al₄₀Hf₃₁Nb₂₉ oxide", "family": "amorphous high-κ oxides", "design": {"base": "Hf", "second": "Nb", "second_percent": 29, "third": "Al", "third_percent": 40, "fourth": null, "fourth_percent": 0, "nitrogen": 0}, "nominal_atomic_percent": {"Al": 13.58, "Hf": 10.53, "Nb": 9.85, "O": 66.04}, "method": "One cell of this glass, which learned potentials quenched from the melt and DFT then relaxed. One cell's values scatter about the glass's. Springs kept the hot anions from pairing. So fast a quench leaves more disorder than a real glass has, and the composition may really crystallise or unmix. VASP then calculated the cells in r²SCAN+rVV10 at one k-point, without spin. A learned potential proposes how the ions follow a strain or a field, and directions in which it slides are pinned. That can leave one cell's modulus a fifth too high. The moduli are Voigt's averages, an upper bound. Neighbours are counted within 1.32 times the cation's usual distance to its three nearest anions, and their means are over the cations. The mean bond length averages each kind of bond's median. The formation energy is from the elements' crystals and molecules, with no correction. The electrons' responses are plain r²SCAN's. The spectrum is of independent electrons on a finer mesh, with the empty bands raised by HSE06's shift. Tauc's line is fitted where α is 30,000 to 200,000 per cm, and no gap is given where it ends well below the cells' lowest transitions. The index is at 633 nm, from ε∞ in a finite field, with that spectrum's dispersion.", "check_against_measurements": {"summary": "Against measurements on dense films and bulk glasses of oxides and oxynitrides, this method's mean error, and its root-mean-square error in a change, were: density 1% low and 5% (45 cases); Young's modulus 18% low and 21% (29 cases); index 1% high and 3% (34 cases); dielectric constant κ 3% low and 37% (76 cases); Tauc gap 13% low and 23% (31 cases, and 1 with no value). Over amorphous materials of all sorts, they were 1% high and 2% for 50 bond lengths, and 1% high and 13% for 53 coordination numbers. No formation energy or thermal conductivity was compared.", "properties": {"density": {"bar": "met", "least_change_taken_as_resolved": "12%"}, "Young's modulus": {"bar": "missed, with an error in a change of 21% (23% among films), against a bar of 11% and 64% for predicting no change", "least_change_taken_as_resolved": "26%"}, "refractive index": {"bar": "missed, with an error in a change of 4.1% among films, against a bar of 3.5% and 19% for predicting no change", "least_change_taken_as_resolved": "7%"}, "dielectric constant κ": {"bar": "missed, with an error in a change of 37% (45% among films), against a bar of 15% and 90% for predicting no change", "least_change_taken_as_resolved": "57%"}, "Tauc gap": {"bar": "missed, with an error in a change of 23%, against a bar of 9% and 39% for predicting no change", "least_change_taken_as_resolved": "26%"}, "mean bond length": {"bar": "missed, with an error in a change of 2.7% among films, against a bar of 2% and 22% for predicting no change", "least_change_taken_as_resolved": "4%"}, "mean coordination number": {"bar": "missed, with an error in a change of 13% (15% among films), against a bar of 10% and 69% for predicting no change", "least_change_taken_as_resolved": "17%"}}}, "atoms_in_the_cell": {"Al": 14, "Hf": 11, "Nb": 10, "O": 68}, "density_g_per_cm3": 5.793, "youngs_modulus_gpa": 129.924, "mean_coordination": 5.6, "mean_bond_length_angstrom": 1.98, "formation_energy_ev_per_atom": -3.271, "bulk_modulus_gpa": 109.494, "shear_modulus_gpa": 49.885, "failures": [], "structure_from_the_learned_potential": {"cubic_cell_side_angstrom": 10.793, "positions_angstrom": {"Al": [[10.526, 4.581, 4.275], [10.274, 5.628, 7.488], [2.763, 4.473, 3.814], [6.796, 3.633, 7.532], [0.839, 5.459, 10.252], [9.256, 5.522, 1.406], [4.253, 2.099, 5.822], [0.864, 0.896, 6.036], [0.858, 9.731, 8.386], [9.424, 9.666, 6.541], [10.248, 1.43, 3.351], [4.734, 2.898, 9.83], [6.553, 0.499, 0.394], [1.794, 8.566, 2.119]], "Hf": [[9.347, 2.568, 6.45], [6.523, 7.785, 1.65], [1.442, 3.316, 1.514], [3.928, 7.837, 4.192], [9.074, 7.87, 9.494], [6.777, 7.304, 7.148], [5.344, 8.888, 9.622], [1.383, 2.669, 8.99], [3.437, 9.932, 6.778], [10.565, 0.67, 0.288], [2.782, 0.433, 3.792]], "Nb": [[3.248, 0.491, 0.718], [0.927, 7.753, 5.357], [6.592, 0.058, 7.334], [8.354, 3.024, 9.995], [7.699, 5.058, 4.674], [2.733, 6.908, 8.314], [5.835, 10.655, 3.692], [4.137, 5.844, 0.963], [4.594, 5.109, 6.013], [9.472, 8.949, 1.918]], "O": [[3.364, 5.93, 4.534], [7.037, 7.841, 9.15], [0.481, 4.674, 8.621], [8.474, 7.103, 0.873], [1.52, 10.105, 1.206], [8.305, 4.358, 0.441], [0.653, 0.418, 9.228], [7.744, 9.285, 6.91], [4.152, 9.823, 4.895], [1.986, 8.969, 3.884], [7.813, 6.683, 5.432], [0.15, 7.895, 2.181], [1.287, 10.092, 6.702], [9.562, 9.561, 0.065], [4.596, 4.51, 10.596], [8.619, 3.73, 8.188], [2.443, 6.408, 10.113], [7.676, 1.565, 7.342], [10.021, 9.144, 8.163], [9.672, 2.721, 4.405], [9.059, 5.137, 3.198], [4.481, 7.209, 8.569], [10.581, 2.15, 1.785], [1.145, 3.868, 3.561], [8.83, 6.621, 7.872], [3.205, 5.349, 7.262], [0.562, 2.348, 7.062], [1.733, 1.636, 0.152], [3.089, 4.602, 2.085], [0.832, 0.815, 4.24], [3.522, 3.574, 5.085], [4.872, 0.75, 6.924], [0.556, 6.266, 4.412], [6.423, 3.064, 9.237], [6.673, 0.576, 2.238], [5.664, 5.955, 2.014], [0.113, 5.037, 1.088], [2.725, 1.053, 5.857], [3.343, 2.447, 8.838], [2.839, 8.017, 6.097], [8.125, 1.319, 0.056], [6.879, 0.062, 5.134], [6.504, 9.478, 0.528], [5.222, 3.295, 6.712], [2.379, 8.85, 8.512], [8.031, 8.51, 2.92], [5.208, 7.029, 5.747], [1.869, 3.991, 10.49], [5.27, 9.176, 7.502], [10.195, 2.471, 9.972], [3.929, 10.398, 2.256], [10.629, 6.879, 9.946], [9.993, 4.665, 5.987], [4.679, 1.364, 4.195], [5.585, 8.625, 3.25], [6.388, 10.779, 9.232], [4.934, 7.526, 0.277], [3.79, 10.134, 10.194], [9.812, 0.55, 6.155], [6.227, 5.36, 7.34], [9.743, 10.732, 2.449], [3.112, 7.396, 2.196], [5.952, 4.875, 4.351], [4.958, 1.548, 0.274], [0.783, 6.894, 7.102], [7.632, 3.598, 5.865], [2.673, 1.837, 2.386], [10.124, 8.664, 5.292]]}}, "structure_relaxed_by_dft": {"cubic_cell_side_angstrom": 10.77, "positions_angstrom": {"Al": [[10.504, 4.591, 4.261], [10.25, 5.629, 7.469], [2.745, 4.469, 3.812], [6.781, 3.614, 7.522], [0.847, 5.448, 10.231], [9.247, 5.52, 1.405], [4.229, 2.087, 5.816], [0.858, 0.889, 6.028], [0.852, 9.701, 8.375], [9.401, 9.636, 6.527], [10.206, 1.43, 3.344], [4.734, 2.882, 9.816], [6.557, 0.493, 0.377], [1.786, 8.535, 2.112]], "Hf": [[9.325, 2.568, 6.436], [6.512, 7.756, 1.643], [1.444, 3.308, 1.507], [3.949, 7.817, 4.179], [9.046, 7.858, 9.479], [6.754, 7.283, 7.129], [5.324, 8.872, 9.602], [1.39, 2.672, 8.956], [3.433, 9.904, 6.769], [10.502, 0.679, 0.27], [2.762, 0.419, 3.781]], "Nb": [[3.231, 0.499, 0.716], [0.939, 7.75, 5.34], [6.582, 0.061, 7.309], [8.349, 3.031, 9.967], [7.68, 5.031, 4.655], [2.715, 6.884, 8.302], [5.821, 10.646, 3.676], [4.115, 5.836, 0.947], [4.584, 5.084, 6.005], [9.448, 8.921, 1.926]], "O": [[3.353, 5.917, 4.535], [7.014, 7.822, 9.134], [0.503, 4.679, 8.589], [8.462, 7.097, 0.863], [1.528, 10.085, 1.222], [8.296, 4.363, 0.437], [0.644, 0.418, 9.206], [7.725, 9.262, 6.902], [4.146, 9.797, 4.88], [1.989, 8.951, 3.87], [7.791, 6.652, 5.413], [0.152, 7.862, 2.179], [1.276, 10.055, 6.687], [9.541, 9.537, 0.063], [4.589, 4.492, 10.571], [8.616, 3.744, 8.172], [2.452, 6.402, 10.125], [7.656, 1.583, 7.346], [9.992, 9.127, 8.149], [9.624, 2.727, 4.391], [9.049, 5.14, 3.181], [4.467, 7.187, 8.538], [10.556, 2.139, 1.778], [1.133, 3.848, 3.556], [8.807, 6.618, 7.845], [3.193, 5.331, 7.254], [0.568, 2.348, 7.038], [1.726, 1.637, 0.145], [3.076, 4.595, 2.088], [0.818, 0.825, 4.235], [3.501, 3.564, 5.085], [4.855, 0.744, 6.913], [0.571, 6.255, 4.401], [6.419, 3.05, 9.226], [6.669, 0.582, 2.225], [5.641, 5.954, 2.029], [0.123, 5.031, 1.083], [2.71, 1.036, 5.85], [3.351, 2.429, 8.813], [2.842, 7.999, 6.086], [8.145, 1.303, 0.047], [6.862, 0.068, 5.138], [6.487, 9.456, 0.526], [5.208, 3.277, 6.699], [2.374, 8.829, 8.504], [8.014, 8.46, 2.931], [5.209, 7.023, 5.725], [1.876, 3.985, 10.46], [5.258, 9.158, 7.488], [10.193, 2.489, 9.94], [3.938, 10.388, 2.255], [10.616, 6.86, 9.906], [9.964, 4.667, 5.966], [4.66, 1.36, 4.193], [5.579, 8.621, 3.224], [6.385, 10.755, 9.216], [4.918, 7.505, 0.27], [3.775, 10.127, 10.161], [9.788, 0.546, 6.158], [6.198, 5.34, 7.334], [9.716, 10.703, 2.463], [3.114, 7.38, 2.196], [5.923, 4.852, 4.35], [4.961, 1.541, 0.276], [0.781, 6.891, 7.085], [7.607, 3.589, 5.872], [2.673, 1.835, 2.378], [10.101, 8.643, 5.277]]}}, "run_times": ["melt and quench on the learned potential PET-MAD-S 1.6, 6 runs (100 to 103 atoms): 3,661 to 7,045 s each on 4 vCPUs (AMD EPYC, Intel Xeon).", "r²SCAN+rVV10 relaxation in VASP, 6 runs (100 to 103 atoms): 209 to 573 s each on 16 vCPUs (AMD EPYC, Intel Xeon).", "r²SCAN response to a field in VASP, 4 runs (100 to 103 atoms): 958 to 2,873 s each on 16 vCPUs (AMD EPYC, Intel Xeon).", "r²SCAN+rVV10 force constants in VASP, 4 runs (100 to 103 atoms): 583 to 881 s each on 16 vCPUs (AMD EPYC).", "r²SCAN+rVV10 elastic constants in VASP, 6 runs (100 to 103 atoms): 760 to 1,417 s each on 16 vCPUs (AMD EPYC, Intel Xeon).", "HSE06 levels in VASP, 4 runs (100 to 103 atoms): 163 to 279 s each on 16 vCPUs (AMD EPYC, Intel Xeon).", "r²SCAN optical spectrum in VASP, 4 runs (100 to 103 atoms): 487 to 1,029 s each on 16 vCPUs (AMD EPYC)."]}